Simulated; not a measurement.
{"formula": "SrMn2Sb2", "space_group": "P-3m1", "property": "phonon spectrum", "method": {"name": "harmonic phonons by finite displacements in r²SCAN+rVV10", "program": "The DFT code for the forces and phonopy 4.13 for the interpolation, with our own scripts for the force constants and sums", "known_error": "In our tests of r²SCAN on magnetic insulators, mostly with a U, the highest optical frequency at Γ, without any longitudinal shift, was typically 1% from the measured one and at worst 35% (17 crystals), and the entropy, which lacks the spins' part, up to 22% too low (4)."}, "notes": ["The force constants are from frozen waves at 4 distinct wavevectors, on a superlattice that is at least 9 Å across.", "The LO–TO splitting is from Born charges and ε∞ found by perturbation theory with PBEsol+U, on the crystal as relaxed in PBEsol+U, with a U of 3.9 eV on Mn, so the longitudinal modes and the highest frequency are less sure than the rest.", "The optical frequencies at Γ are without the shift of the longitudinal modes.", "On a superlattice under 10 Å across the displacements may be off by 5% or more, since it has few of the long waves on which they rest.", "The sums over the modes are given whether or not the crystal survives to each temperature, and leave out anharmonicity, thermal expansion and the spins' part.", "An instability between the calculated wavevectors could be missed, as could a weak one to a uniform strain.", "The Debye temperature is that of a Debye spectrum with the same mean frequency, and can lie far from the usual one, which rests on the sound waves.", "The dispersion's lines are in the reciprocal axes of the conventional cell, and run from Γ up to the wave that doubles the primitive cell. A point with * is interpolated, which is least sure for the lowest branches, and can make a real mode imaginary. At ζ = 0 the longitudinal modes have their shift for that direction. On a superlattice under 10 Å across, a low mode with * can be off by half or more, as one was in our test of HfVGe.", "The values leave out spin–orbit coupling.", "The remaining notes are on the crystal's structure and ground state.", "Without a U, the gap in r²SCAN+rVV10 of a compound with moments on an open d shell can be several times too narrow.", "With spin–orbit coupling a gap in r²SCAN+rVV10 is usually too narrow, so it needn't be nearer the real one than the gap without.", "r²SCAN+rVV10 can choose the wrong magnetic order, or give one to a crystal that really has none."], "values": {"has_imaginary_modes": false, "highest_frequency_cm-1": 222, "optical_frequencies_at_gamma_cm-1": [68, 68, 107, 107, 122, 133, 174, 174, 179, 179, 180, 210], "highest_longitudinal_frequency_at_gamma_cm-1": 222, "frequencies_at_zone_boundary_cm-1": {"A": [42, 42, 51, 51, 69, 97, 108, 108, 148, 175, 175, 178, 178, 189, 219], "L": [48, 55, 77, 88, 91, 107, 124, 131, 141, 157, 164, 172, 173, 195, 206], "M": [61, 63, 74, 80, 90, 109, 122, 129, 141, 161, 163, 169, 175, 196, 203]}, "dispersion_cm-1": {"(ζ, 0, 0)": {"ζ = 0": [0, 0, 0, 68, 68, 107, 111, 122, 133, 174, 174, 179, 180, 200, 210], "ζ = 1/8*": [22, 24, 42, 68, 73, 106, 107, 125, 131, 174, 174, 178, 178, 199, 209], "ζ = 1/4*": [41, 47, 69, 78, 81, 103, 106, 128, 131, 170, 174, 175, 175, 197, 206], "ζ = 3/8*": [54, 67, 67, 78, 94, 108, 112, 128, 136, 163, 169, 171, 175, 196, 204], "ζ = 1/2": [61, 63, 74, 80, 90, 109, 122, 129, 141, 161, 163, 169, 175, 196, 203]}, "(ζ, ζ, 0)": {"ζ = 0": [0, 0, 0, 68, 68, 107, 111, 122, 133, 174, 174, 179, 180, 200, 210], "ζ = 1/6*": [42, 62, 72, 79, 82, 103, 110, 126, 131, 168, 170, 176, 176, 196, 205], "ζ = 1/4*": [57, 71, 73, 87, 93, 116, 119, 122, 132, 155, 162, 177, 178, 196, 202], "ζ = 1/3*": [64, 68, 68, 93, 110, 122, 122, 123, 123, 153, 153, 178, 179, 198, 198], "ζ = 1/2": [61, 63, 74, 80, 90, 109, 122, 129, 141, 161, 163, 169, 175, 196, 203]}, "(0, 0, ζ)": {"ζ = 0": [0, 0, 0, 68, 68, 107, 107, 122, 150, 174, 174, 179, 179, 180, 222], "ζ = 1/8*": [13, 13, 22, 66, 66, 107, 107, 120, 149, 174, 174, 179, 179, 181, 222], "ζ = 1/4*": [25, 25, 42, 62, 62, 108, 108, 114, 148, 174, 174, 179, 179, 185, 221], "ζ = 3/8*": [36, 36, 56, 56, 60, 104, 108, 108, 148, 175, 175, 178, 178, 188, 219], "ζ = 1/2": [42, 42, 51, 51, 69, 97, 108, 108, 148, 175, 175, 178, 178, 189, 219]}}, "density_of_states": {"bin_width_cm-1": 20, "percent_of_modes": [0, 2, 8, 16, 7, 14, 13, 5, 22, 7, 7, 0]}, "mean_frequency_cm-1": 127, "mean_frequency_by_element_cm-1": {"Sr": 108, "Mn": 151, "Sb": 113}, "debye_temperature_of_the_mean_frequency_K": 244, "widest_gap_cm-1": 0, "zero_point_energy_meV_per_atom": 23.7, "vibrational_free_energy_meV_per_atom": {"50 K": 23, "100 K": 17, "200 K": -7, "298 K": -43, "600 K": -198, "1000 K": -463}, "vibrational_entropy_J_per_K_mol_atoms": {"50 K": 5.6, "100 K": 15.8, "200 K": 30.5, "298 K": 39.9, "600 K": 57.0, "1000 K": 69.7}, "isochoric_heat_capacity_J_per_K_mol_atoms": {"50 K": 10.3, "100 K": 18.7, "200 K": 23.1, "298 K": 24.1, "600 K": 24.7, "1000 K": 24.9}, "isochoric_specific_heat_at_298_K_J_per_g_K": 0.273, "mean_on_site_force_constant_N_per_m": {"Sr": 65, "Mn": 81, "Sb": 110}, "rms_displacement_along_one_axis_at_298_K_Å": {"Sr": 0.105, "Mn": 0.108, "Sb": 0.099}, "rms_displacement_along_one_axis_at_0_K_Å": {"Sr": 0.045, "Mn": 0.05, "Sb": 0.039}, "rms_displacement_by_axis_at_298_K_Å": {"Sr": {"c": 0.103, "perpendicular to c": 0.106}, "Mn": {"c": 0.103, "perpendicular to c": 0.111}, "Sb": {"c": 0.095, "perpendicular to c": 0.101}}}, "measured": ["Measured: Debye temperature 242.5 K (trigonal CaAl2Si2-type, calorimetric, heat capacity)."], "structure": {"cell": {"a": 4.563, "c": 7.708}, "sites": [["Sr", "1a", 0, 0, 0], ["Mn", "2d", "1/3", "2/3", 0.3828], ["Sb", "2d", "1/3", "2/3", 0.7342]], "relaxed_in": "r²SCAN+rVV10", "starting_structure": "a calculated one from the Materials Project"}, "ground_state": {"method": "r²SCAN+rVV10", "program": "dft", "energy_above_hull_meV_per_atom": 0, "magnetic_order": "antiferromagnetic"}, "notes_on_the_results": {"notes": ["The zone's boundary is listed only where a wave doubles the cell. The softest mode there has 54% of its kinetic energy on Sb, 26% on Sr and 20% on Mn, and moves the atoms mostly perpendicular to c. Sr moves furthest.", "The spectrum has no gap wider than 6 cm⁻¹.", "The forces are those of its calculated antiferromagnetic order at 0 K."]}, "run_times": {"this_property": ["r²SCAN+rVV10 single point (5 atoms, 576 k-points, spin-polarised): 41 s on 4 vCPUs (AMD EPYC).", "r²SCAN+rVV10 single point, 22 runs (spin-polarised): from 35 s (5 atoms, 576 k-points) to 2.0 min (10 atoms, 288 k-points) on 16 vCPUs, summing to 23 min.", "PBEsol+U single point, 3 runs (5 atoms, spin-polarised): from 9 s (75 k-points) to 20 s (384 k-points) on 4 vCPUs (AMD EPYC), summing to 46 s.", "PBEsol+U relaxation (5 atoms, 196 k-points, spin-polarised, 5 steps): 22 s on 4 vCPUs (AMD EPYC).", "PBEsol+U single point with band energies, 4 runs (5 atoms, 320 k-points, spin-polarised): from 15 s (bands at 6 k-points) to 37 s (bands at 117 k-points) on 4 vCPUs (AMD EPYC), summing to 87 s.", "PBEsol+U DFPT permittivity and Born charges with their ground state (5 atoms, 196 k-points, 600-point k-mesh for the field's response in a reduced basis, 1,568-point k-mesh for the sum of the electric susceptibility, spin-polarised): 1.8 min on 16 vCPUs (AMD EPYC).", "phonopy, phonon spectrum and thermal properties from given force constants (5 atoms): 2 s on 4 vCPUs (Intel Xeon).", "phonopy, phonon density of states from given force constants (5 atoms): 1 s on 4 vCPUs (Intel Xeon).", "phonopy, phonon dispersion from given force constants (5 atoms): 1 s on 4 vCPUs (Intel Xeon).", "Together these used 6.7 vCPU-hours."]}}